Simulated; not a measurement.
{"formula": "Ta3NbIn2C2", "space_group": "P3m1", "property": "plasma frequency and Fermi velocity", "method": {"name": "r²SCAN", "program": "The DFT code and BoltzTraP2 26.3.1", "known_error": "In our tests on 28 metals, its plasma frequencies missed the measured ones by 13% in the median and were mostly too high, most of all in the magnets Fe and FeSn, at 1.7 and 2.6 times the measured."}, "notes": ["BoltzTraP2 interpolated the bands from 423 irreducible k-points. The sums over the Fermi surface are at 300 K, without spin–orbit coupling. The plasma frequency is Drude's, unscreened. All electrons are taken to have one mean free path λ, which isn't calculated. Correlations that make electrons heavier are left out."], "values": {"plasma_frequency_eV": 4.41, "rms_fermi_velocity_1e5_m_per_s": 5.36, "resistivity_times_mean_free_path_1e-16_ohm_m2": 14.9, "lowest_plasma_frequency_eV": 3.03, "highest_plasma_frequency_eV": 4.96, "resistivity_times_mean_free_path_along_best_axis_1e-16_ohm_m2": 12.2, "resistivity_times_mean_free_path_along_worst_axis_1e-16_ohm_m2": 26.3}, "structure": {"cell": {"a": 3.156, "c": 14.457}, "sites": [["Ta", "1a", 0, 0, 0], ["Ta", "1a", 0, 0, 0.3327], ["Ta", "1b", "1/3", "2/3", 0.499], ["Nb", "1b", "1/3", "2/3", 0.8333], ["In", "1a", 0, 0, 0.6663], ["In", "1b", "1/3", "2/3", 0.1663], ["C", "1c", "2/3", "1/3", 0.4159], ["C", "1c", "2/3", "1/3", 0.918]], "relaxed_in": "r²SCAN", "starting_structure": "a calculated one from the Open Quantum Materials Database"}, "ground_state": {"method": "r²SCAN", "program": "dft", "energy_above_hull_meV_per_atom": 43, "magnetic_order": "none"}, "notes_on_the_results": {"notes": ["The plasma frequency is 4.96 eV in the ab plane and 3.03 along c, with a root mean square of 4.41. On their own k-mesh, these sums have 0.40 states per eV and atom at the Fermi level.", "The resistivity times λ is 12.2 × 10⁻¹⁶ Ω m² in the ab plane and 26.3 along c, with a harmonic mean of 14.9."]}, "run_times": {"this_property": ["r²SCAN single point with band energies (8 atoms, 441 k-points, bands at 100 k-points): 21 s on 4 vCPUs (AMD EPYC).", "r²SCAN single point with band energies, 4 runs (8 atoms, 441 k-points): from 12 s (bands at 181 k-points) to 17 s (bands at 423 k-points) on 16 vCPUs (AMD EPYC), summing to 59 s.", "BoltzTraP2, band interpolation and Boltzmann transport, 3 runs (8 atoms, 6 bands): from 6 s (423 irreducible k-points) to 7 s (181 irreducible k-points) on 4 vCPUs (Intel Xeon), summing to 20 s.", "Together these used 18 vCPU-minutes."]}}